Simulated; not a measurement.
{"step": "Co(iPr-amd)2* → Co(iPr-amd)* + iPr-amd*", "abbreviations": {"iPr-amd": "N,N'-diisopropylacetamidinate, C8H17N2"}, "face": "CoSi₂(110)", "about": "Part of a network of reactions for the thermal atomic layer deposition of CoSi2 on itself. The slab was cut from the crystal at rev-vdW-DF2's lattice (a = 5.349 Å), and is 7.6 Å thick, with its lowest 60% of atoms held and Co and Si outermost. In rev-vdW-DF2 its surface energy is 16% above that of the lowest face that was tried, (111), at chemical potentials midway between those of the film's equilibria with its two neighbouring solids. In rev-vdW-DF2's tests of this slab with Cl, CO and an adatom, a finer k-mesh than the energies' moved an energy of adsorption by up to 0.03 eV (1.8%), a wider cell (where the site was the same) by 0.02 eV (1.3%), and more held layers by 0.03 eV (1.8%), where the percentages are of those energies' mean size.", "method": "Plane-wave PAW DFT in our DFT code. rev-vdW-DF2 made the structures and vibrations, from starts that learned potentials proposed, and r²SCAN+rVV10, optB88-vdW and RPBE are single points on those structures. optB88-vdW is close kin to rev-vdW-DF2, so their agreement shows little, and RPBE has no dispersion, so it binds large fragments too weakly. A star marks what is adsorbed. Each fragment is alone in its cell on a clean face, where a film that grows is crowded and rough. Energies are electronic, with no zero-point energy unless they say so. The slab is Co40Si80, with its lowest 72 atoms held, in a cell of 1.62 nm² by 27.5 Å, with a dipole correction. Its k-mesh is 2×2 shifted for structures and 2×2 shifted for energies, which are extrapolated from a Gaussian smearing of 0.2 eV. Each energy had a search for lower electronic states. rev-vdW-DF2's also tested for a magnet, and the other methods have spin only where it found one. Wavenumbers are with the slab held still, so by the reduced mass the stretch of a bond to one of its atoms is too low, by up to about half where that atom is much the lighter. Reactants and products are each at their lowest found, and apart, from runs that aren't among those timed here. For a metal complex that any cycle doses, a whole silane, H2, O2, O3 and N2O, that is only among the forms in which it lands from the gas. Free molecules and solids were relaxed in rev-vdW-DF2 too, in cells and meshes of their own, and each method has one cutoff for them and the slab. Atoms count as bonded within 1.22 times the sum of their covalent radii plus 0.1 Å, and hollows of different stacking aren't told apart.", "search": "The learned potential PET-MAD began 32 scans, and refined the lowest, which it also tried at 24 other places. Another learned potential climbed from 32 copies of the lowest tops. DFT tried 2 of the lowest paths, and a lower one may exist. Moves between sites and conformers are taken to be faster than the step. One calculator jumped between all these structures, which is the likely cause of any warning on its trajectory's energy.", "known_errors": ["Against 15 barriers of small molecules on Ru, Rh, Ir and NiAl, derived from measurements (three are those of functionals that match molecular beams, one of them RPBE), the mean absolute error was 0.41 eV (46% of the mean size) in rev-vdW-DF2, 0.50 (55%) in r²SCAN+rVV10, 0.35 (39%) in optB88-vdW and 0.16 (18%) in RPBE. On average rev-vdW-DF2 put the 7 from the gas 0.56 eV (77%) too low, the 5 splittings on the surface 0.29 eV (31%) too low and the 3 recombinations 0.28 eV (22%) too high. In rev-vdW-DF2, 29 differences between them of over 0.2 eV (0.87 on average) were 58% off, and 86% had the right sign. So rev-vdW-DF2 missed our pass mark (0.2 eV and 25%, with differences under 50% off and 85% right in sign). RPBE met it. Trends between faces are barely tested. No measured case had a halogen, a precursor or a large ligand, or was on Mo or a silicide.", "In all 26 whole reactions that were checked against tabulated enthalpies (of metal halides, carbonyls and RuO₄), all four methods put the way from the gaseous precursor to the film too far uphill, by a mean 1.6 to 1.9 eV a molecule (47% to 57% of the mean size). Their spread doesn't show this error, and how it's shared among the steps is unknown.", "A random 162 steps were searched again on PET-MAD alone, about three times as hard and from another seed. In rev-vdW-DF2 its top was over 0.1 eV lower (about 14% of a typical barrier) in 24, and that much higher in 11. Only 10 of the lower ones were converged saddles that lead to the products, and those were at most 0.5 eV lower.", "As a test of the program alone, VASP made r²SCAN+rVV10 single points on the same structures for 1099 steps of smaller fragments without spin. Its barriers differed from our DFT code's by a mean 0.004 eV (0.6% of their mean size), and by at most 0.03."], "outcome": "The top is a saddle that was converged on DFT's forces, with a negative curvature along its mode. DFT relaxations from its two sides gave the structures before and after it. Those could stop at 0.05 eV/Å, so either may be a shelf and no true minimum. It's the highest point of a path of several stages, not all of which DFT followed.", "top_above_the_reactants_eV": {"rev-vdW-DF2": 0.55, "r²SCAN+rVV10": 0.33, "optB88-vdW": 0.47, "RPBE": 0.47, "range": "0.22 eV, 48% of their mean size (0.22 eV without RPBE)"}, "top_above_the_free_molecule_eV": {"rev-vdW-DF2": -2.21, "r²SCAN+rVV10": -2.05, "optB88-vdW": -2.41, "RPBE": 1.41, "range": "3.82 eV, 189% of their mean size (0.36 eV without RPBE)", "signs": "differ, but only by RPBE's"}, "reaction_energy_eV": {"rev-vdW-DF2": -3.17, "r²SCAN+rVV10": -3.31, "optB88-vdW": -2.94, "RPBE": -3.39, "range": "0.45 eV, 14% of their mean size (0.37 eV without RPBE)", "signs": "agree"}, "rates": {"about": "By transition-state theory, at kT/h over the highest in free energy of the top and the two sides, with no tunnelling, diffusion or count of equivalent paths. Where two fragments meet, a constant is per site, and is to be multiplied by both coverages. The adsorbate's atoms vibrate harmonically on a rigid slab, with imaginary modes and those under 50 cm⁻¹ raised to that, which understates the entropy of what is loosely bound.", "°C": [200, 300, 400], "forward": {"rev-vdW-DF2_zero_point_change_to_the_top_eV": -0.04, "rev-vdW-DF2_prefactor_over_the_top_at_300_°C_per_s": "6.0e+12", "log10_rate_constant_per_s": {"rev-vdW-DF2": [7.4, 8.4, 9.1], "r²SCAN+rVV10": [9.6, 10.2, 10.6], "optB88-vdW": [8.2, 9.0, 9.6], "RPBE": [8.2, 9.0, 9.6], "range": [2.2, 1.8, 1.5], "range_without_RPBE": [2.2, 1.8, 1.5]}}, "backward": {"rev-vdW-DF2_zero_point_change_to_the_top_eV": -0.07, "rev-vdW-DF2_prefactor_over_the_top_at_300_°C_per_s": "4.8e+11", "log10_rate_constant_per_s": {"rev-vdW-DF2": [-27.1, -20.3, -15.5], "r²SCAN+rVV10": [-26.4, -19.7, -15.0], "optB88-vdW": [-23.8, -17.6, -13.2], "RPBE": [-28.7, -21.6, -16.7], "range": [4.9, 4.0, 3.5], "range_without_RPBE": [3.3, 2.7, 2.3]}}, "from_the_gas": {"about": "Of an ideal gas that is trapped at every collision, and then either leaves or takes this step, on 15 sites a nm².", "collisions_per_site_and_s_at_10_Pa": [4400.0, 4000.0, 3700.0], "log10_chance_per_collision": {"rev-vdW-DF2": [0.0, 0.0, 0.0], "r²SCAN+rVV10": [0.0, 0.0, 0.0], "optB88-vdW": [0.0, 0.0, 0.0], "RPBE": [-25.2, -22.4, -20.5], "range": [25.2, 22.4, 20.5], "range_without_RPBE": [0.0, 0.0, 0.0]}}}, "in_rev-vdW-DF2": {"apart": {"Co(iPr-amd)2*": "Co to 2 Co and 2 Si; N to 1 Co (×2)", "Co(iPr-amd)*": "Co to 4 Co and 6 Si; N to 1 Si", "iPr-amd*": "N to 1 Co; N to 1 Si"}, "along_the_path": {"before": {"eV_against_the_top_on_the_structures_mesh": -0.32, "parting_Co1–N18_Å": 1.99, "bonded": "Co to 1 Co and 2 Si; N to 1 Co and 1 Si; N to 1 Co"}, "top": {"eV_against_the_top_on_the_structures_mesh": 0.0, "parting_Co1–N18_Å": 3.02, "bonded": "Co to 1 Co and 2 Si; N to 1 Co and 1 Si; N to 1 Co"}, "after": {"eV_against_the_top_on_the_structures_mesh": -2.41, "parting_Co1–N18_Å": 4.37, "bonded": "Co to 4 Co and 6 Si; N to 1 Co and 1 Si (×2); N to 1 Co"}}, "at_the_top": {"bonds_to_the_slab_Å": {"Co1–Si(s)": [2.23, 2.33], "Co1–Co(s)": [2.45], "N7–Si(s)": [1.95], "N7–Co(s)": [2.08], "N45–Co(s)": [2.0]}, "own_bonds_Å": {"C2–C6": 1.51, "C6–N7": 1.44, "N7–C8": 1.53, "C8–C10": 1.53, "C8–C14": 1.53, "C6–N18": 1.28, "N18–C19": 1.47, "C19–C21": 1.53, "C19–C25": 1.52, "C29–C33": 1.5, "Co1–N34": 2.1, "C33–N34": 1.3, "N34–C35": 1.48, "C35–C37": 1.53, "C35–C41": 1.52, "Co1–N45": 2.03, "C33–N45": 1.42, "N45–C46": 1.5, "C46–C48": 1.53, "C46–C52": 1.53}, "bader_charge_e": -0.81, "bader_charges_e": {"Co1": 0.3, "C2": -0.0, "C6": 0.96, "N7": -1.26, "C8": 0.27, "C10": 0.02, "C14": 0.01, "N18": -1.1, "C19": 0.35, "C21": 0.03, "C25": 0.03, "C29": -0.01, "C33": 0.95, "N34": -1.13, "C35": 0.33, "C37": 0.03, "C41": 0.02, "N45": -1.01, "C46": 0.32, "C48": 0.01, "C52": 0.01}, "work_function_eV": {"clean": 5.1, "with_it": 3.64}, "d_band_centre_of_the_bonded_atoms_when_clean_eV": -1.15, "moment_of_the_cell_μB": 1.0, "largest_move_of_a_slab_atom_Å": 0.83, "wavenumbers_cm-1": "8i 57 61 68 71 86 90 94 105 110 118 128 137 143 145 155 162 172 175 180 186 192 197 198 211 218 226 228 238 247 249 271 280 284 294 311 314 324 330 378 386 397 403 420 431 449 454 486 491 549 559 607 622 650 656 746 777 786 801 855 862 876 889 896 901 902 913 920 921 924 935 936 948 998 999 1003 1010 1080 1090 1091 1098 1105 1107 1116 1119 1129 1139 1150 1156 1183 1214 1269 1271 1290 1294 1315 1317 1327 1330 1338 1340 1341 1346 1347 1347 1354 1360 1364 1368 1380 1403 1410 1412 1415 1419 1423 1424 1426 1431 1436 1438 1440 1444 1446 1447 1451 1452 1456 1458 1558 1586 2807 2870 2885 2894 2924 2929 2932 2935 2941 2941 2944 2946 2949 2951 2981 2986 2994 2996 2997 3001 3005 3007 3010 3012 3013 3014 3018 3019 3021 3025 3030 3035 3053 3081", "structure_Å": "Co1 0.00 0.00 1.69; C2 -0.62 -4.97 3.08; H3 -0.44 -4.99 4.17; H4 0.04 -5.69 2.59; H5 -1.65 -5.30 2.91; C6 -0.39 -3.57 2.54; N7 0.84 -3.38 1.82; C8 2.02 -3.46 2.80; H9 2.82 -2.90 2.27; C10 1.72 -2.71 4.10; H11 2.65 -2.60 4.67; H12 1.29 -1.72 3.91; H13 1.01 -3.27 4.74; C14 2.56 -4.86 3.09; H15 2.66 -5.45 2.17; H16 3.56 -4.76 3.53; H17 1.93 -5.42 3.80; N18 -1.16 -2.57 2.77; C19 -2.41 -2.80 3.51; H20 -2.83 -3.79 3.24; C21 -2.15 -2.77 5.02; H22 -1.49 -3.59 5.35; H23 -1.69 -1.82 5.31; H24 -3.10 -2.87 5.57; C25 -3.46 -1.76 3.15; H26 -3.19 -0.77 3.54; H27 -3.56 -1.67 2.05; H28 -4.45 -2.05 3.53; C29 0.25 3.58 3.33; H30 1.30 3.90 3.35; H31 -0.29 4.21 2.60; H32 -0.19 3.77 4.33; C33 0.12 2.14 2.94; N34 1.02 1.21 3.07; C35 2.34 1.51 3.67; H36 2.75 2.39 3.15; C37 2.20 1.81 5.17; H38 1.60 2.70 5.37; H39 3.20 1.96 5.61; H40 1.73 0.95 5.67; C41 3.32 0.35 3.47; H42 3.16 -0.43 4.23; H43 3.21 -0.11 2.48; H44 4.35 0.71 3.56; N45 -1.03 1.65 2.28; C46 -2.27 1.70 3.11; H47 -2.95 0.99 2.61; C48 -2.98 3.06 3.12; H49 -2.41 3.82 3.68; H50 -3.15 3.42 2.10; H51 -3.96 2.95 3.60; C52 -2.00 1.21 4.53; H53 -1.44 1.95 5.12; H54 -1.43 0.27 4.53; H55 -2.95 1.03 5.06; Co(s) -1.13 1.64 0.28; Si(s) -1.22 -0.76 -0.01; Si(s) 1.02 -1.82 0.66; Co(s) 0.94 -4.49 0.07"}}, "notes": ["Past the top further bonds part, to give Co* + 2 iPr-amd*, so the path doesn't end at the equation's products, and any backward rate follows only from detailed balance.", "In RPBE the reactant lies above the free molecule at this structure, so that method's rates here mean little."], "doubts": ["Some of these results are doubtful; see the notes after them."], "notes_on_the_results": {"doubts": ["The top moves an atom of the slab by 0.83 Å, so it doesn't simply lie on the face as that was cut.", "Each method takes the free molecule at its own lowest spin, with 1 unpaired electron in rev-vdW-DF2, but 3 in r²SCAN+rVV10 and 3 in RPBE. On the surface they all began from rev-vdW-DF2's spin, so one that favours another may bind it too weakly, by up to several tenths of an eV."]}, "run_times": ["a search for a fragment's poses with the learned potential PET-MAD (175 atoms): 4,713 s on 16 vCPUs (AMD EPYC).", "a search for a step's saddles with the learned potential PET-MAD (175 atoms): 6,570 s on 16 vCPUs (AMD EPYC).", "rev-vdW-DF2 search for a saddle and its ends in our DFT code, with the learned potential PET-MAD choosing the steps, 2 runs (175 atoms): 915 to 9,598 s each on 16 vCPUs (AMD EPYC, Intel Xeon).", "rev-vdW-DF2 relaxation of a slab in our DFT code (120 atoms): 55 s on 16 vCPUs (AMD EPYC).", "rev-vdW-DF2 single point on a slab in our DFT code, with a search for lower electronic states, 3 runs (120 to 175 atoms): 70 to 765 s each on 16 vCPUs (AMD EPYC, Intel Xeon).", "r²SCAN+rVV10 single point on a slab in our DFT code, with a search for lower electronic states, 2 runs (120 to 175 atoms): 239 to 1,149 s each on 16 vCPUs (AMD EPYC, Intel Xeon).", "optB88-vdW single point on a slab in our DFT code, with a search for lower electronic states, 2 runs (120 to 175 atoms): 33 to 378 s each on 16 vCPUs (AMD EPYC).", "RPBE single point on a slab in our DFT code, with a search for lower electronic states, 2 runs (120 to 175 atoms): 49 to 725 s each on 16 vCPUs (AMD EPYC, Intel Xeon).", "searches for saddles and their ends with a learned potential, and not DFT (175 atoms): 61 s on one shared H100.", "rev-vdW-DF2 force constants of an adsorbate by finite differences in our DFT code, 10 runs (175 atoms): 1,269 to 7,393 s each on 16 vCPUs (AMD EPYC, Intel Xeon)."]}